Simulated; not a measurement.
{"material": "amorphous SiO₂/largely crystalline HfO₂ with an oxide layer of 75% Ca and 25% Zr", "family": "dipole layers between amorphous silica and largely crystalline hafnia", "design": {"dopant": "Ca", "codopant": "Zr", "share": 25}, "added_cations_1e14_per_cm2": {"Ca": 5.44, "Zr": 1.81}, "method": "Learned potentials made this structure. NEP89 quenched the two films, and PET-MAD relaxed them, and then, with every mass set to 25 u, melted the middle of the stack at 5000 K, held it at 3200 K for 4.5 ps, cooled it to 1400 K in 9 ps and then to 100 K, and relaxed it. r²SCAN at 500 eV (PAW, Γ point, dipole correction) then relaxed it for up to 12 steps, towards 0.12 eV/Å. Atoms tagged 0 stayed where the potentials put them, and those tagged 2 moved as one body. The undoped stacks' and crystalline oxides' values were calculated beforehand in the DFT code, with the same PAW files. A threshold shift is the vacuum step of a blank, which is the same stack with a layer of HfO₂, less this stack's.", "check_against_measurements": "This method missed its check: for six elements, differences between mean shifts were 0.32 V off, where 0.25 was allowed and predicting no change gives 0.44. That supports a large change's direction, and not its size. The other quantities are unchecked. No measured shift was compared for Ca. No measured shift was compared for Zr.", "limits": "There is no silicon channel, gate metal or fixed charge, and the layer was put at the interface by hand. The potentials have no explicit long-range electrostatics. PET-MAD's energies favour large dipoles more than r²SCAN's do, so it probably exaggerates differences between layers. The slab's free faces can set its gap. The melt's height is fixed by an assumed volume for each oxide, which the added thickness mostly repeats.", "note": "This is one small glass. Its step scatters from glass to glass by 0.6 to 1.2 V, depending on the layer, so only the mean of many is a prediction. A state's shares are as the DFT code divides it among the atoms, and another division would give other shares.", "zero_of_the_shifts": "The blank only adds HfO₂ to HfO₂, which should shift nothing, yet its vacuum step lies 0.26 ± 0.05 V from that of the stack with no layer, for an unknown cause. So the zero of these shifts is unsure by about that much, and those from the blank were mostly more negative than the measured ones.", "threshold_shift_of_all_cells_V": {"mean": -0.646, "standard_error": 0.07, "cells": 127, "mean_from_the_stack_with_no_layer": -0.382}, "r2SCAN": {"vacuum_step_hafnia_less_silica_eV": -0.259, "slab_gap_eV": 3.363, "highest_filled_state_shares": {"O": 0.93, "Si": 0.0, "Hf": 0.04, "Ca": 0.02, "Zr": 0.0}, "lowest_empty_state_shares": {"O": 0.55, "Si": 0.43, "Hf": 0.0, "Ca": 0.02, "Zr": 0.0}, "threshold_shift_V": -0.912, "largest_force_left_eV_per_angstrom": 0.094, "dopants": {"Ca": {"effective_coordination_number": 4.64, "oxygen_bond_angstrom": 2.338, "share_of_its_oxygens_on_Si": 0.55, "share_of_its_oxygens_on_Hf": 0.35}, "Zr": {"effective_coordination_number": 4.19, "oxygen_bond_angstrom": 1.996, "share_of_its_oxygens_on_Si": 0.11, "share_of_its_oxygens_on_Hf": 0.67}}, "Si_O_Si_bridges": 42, "oxygens_on_one_Si": 11, "O_O_bonds": 0}, "structure_from_the_learned_potentials": {"cell_angstrom": [10.5, 10.5, 29.0], "elements": "O O O O O Si Si O O O O O O O Si O O Si O O O Si Si Si Si O O Si O O O Si O Si O O O O O O O Si O O O Si O Si O O Si Si O O Si O Si O O Si Si O O O Si O Si O O Si O Si Hf Hf Hf Hf Hf O O O O Hf O O Hf O Hf Hf Hf O O O O Hf O Hf O O O O O O O O O O O O O O O Hf Hf O Hf O Hf O O O Hf O Hf O O O O Hf O Hf O Hf Hf Hf O O O O O O O O O Hf Ca Ca O Ca O Zr O O Ca O O Zr Ca O O O O Ca", "tags": "111011110011111000011110100010110000011011011000010000010010110001100001212121212122212122111222111222212211211212212212111122111111212212212211111111111111111111", "positions_angstrom": [[1.499, 0.768, 12.395], [2.098, 7.47, 10.507], [2.433, 4.879, 10.205], [6.349, 4.383, 5.968], [6.825, 8.976, 9.447], [2.908, 6.232, 11.191], [9.485, 3.11, 11.665], [4.478, 6.624, 11.119], [3.03, 7.819, 6.32], [0.044, 4.913, 8.698], [0.019, 0.134, 10.334], [5.024, 6.206, 15.535], [7.669, 10.091, 11.741], [6.291, 4.986, 11.76], [2.883, 10.322, 12.389], [4.617, 9.996, 6.488], [5.6, 1.878, 5.974], [1.66, 4.864, 8.754], [2.139, 3.711, 7.722], [2.311, 5.968, 12.634], [7.142, 7.488, 11.578], [6.843, 4.024, 12.938], [2.477, 8.823, 9.677], [7.954, 4.515, 6.232], [6.083, 6.379, 10.992], [3.749, 8.804, 8.669], [10.024, 2.492, 7.654], [2.183, 3.877, 6.101], [3.999, 0.989, 12.721], [4.959, 3.397, 8.047], [10.096, 9.536, 12.99], [6.411, 5.45, 15.785], [3.728, 3.622, 5.671], [8.817, 10.15, 6.368], [9.662, 0.844, 5.636], [1.021, 2.878, 5.506], [1.15, 9.013, 8.667], [6.108, 2.579, 12.828], [6.42, 6.351, 9.399], [2.187, 6.271, 8.159], [0.315, 3.969, 11.843], [4.572, 2.358, 13.389], [5.723, 0.973, 8.447], [9.257, 8.497, 10.083], [2.892, 9.928, 10.772], [6.803, 7.678, 8.519], [1.872, 5.429, 5.693], [10.202, 9.527, 9.15], [5.679, 7.827, 7.35], [2.976, 9.09, 13.347], [5.149, 3.364, 6.42], [10.038, 2.383, 6.026], [9.385, 9.998, 7.869], [8.171, 4.303, 7.847], [5.798, 0.552, 6.864], [8.414, 3.891, 12.602], [9.48, 3.697, 8.596], [8.848, 3.365, 5.486], [9.072, 3.138, 10.059], [4.233, 8.568, 7.155], [7.766, 8.86, 10.806], [3.931, 2.185, 10.237], [7.244, 10.468, 6.485], [8.555, 5.945, 5.715], [9.135, 7.288, 6.435], [3.626, 3.608, 13.089], [4.857, 2.167, 9.046], [8.223, 7.359, 7.794], [0.26, 7.228, 6.612], [1.817, 6.752, 6.648], [8.934, 8.699, 5.633], [10.468, 0.232, 12.001], [0.99, 1.367, 23.078], [5.088, 4.849, 19.304], [3.585, 3.117, 21.993], [0.096, 8.385, 19.376], [8.833, 6.617, 21.97], [3.815, 3.172, 19.854], [2.468, 4.866, 21.698], [6.391, 6.474, 19.374], [7.713, 4.868, 21.685], [2.551, 3.065, 18.05], [4.956, 3.121, 23.466], [7.398, 10.111, 23.503], [6.25, 1.366, 23.089], [9.372, 8.137, 17.788], [3.586, 6.619, 21.99], [7.895, 2.994, 17.875], [8.831, 10.117, 21.969], [2.142, 3.115, 23.514], [8.652, 3.217, 15.984], [9.221, 4.953, 17.837], [1.438, 8.587, 17.78], [6.25, 4.867, 23.086], [10.2, 3.117, 23.445], [0.994, 4.864, 23.08], [1.121, 3.263, 19.431], [6.381, 3.152, 19.371], [3.61, 4.875, 17.849], [4.995, 1.373, 21.508], [4.995, 8.367, 21.506], [7.399, 6.617, 23.501], [2.141, 6.617, 23.507], [3.905, 10.155, 19.832], [7.714, 8.366, 21.682], [10.242, 1.37, 21.488], [9.063, 3.173, 19.79], [4.054, 8.369, 17.92], [10.243, 8.371, 21.49], [6.423, 4.618, 17.27], [4.034, 1.538, 17.92], [6.252, 8.364, 23.085], [7.906, 6.742, 18.026], [7.398, 3.118, 23.503], [0.994, 8.368, 23.078], [3.896, 6.596, 19.846], [3.583, 10.12, 21.989], [4.954, 10.12, 23.461], [4.65, 2.324, 15.01], [2.14, 10.118, 23.51], [2.685, 10.162, 18.156], [9.131, 6.615, 19.87], [5.376, 1.37, 19.445], [6.43, 10.189, 19.561], [10.201, 6.618, 23.444], [4.954, 6.619, 23.466], [1.13, 6.416, 19.086], [5.4, 8.392, 19.397], [1.357, 3.961, 16.546], [2.739, 6.828, 17.846], [6.803, 8.436, 17.828], [10.38, 4.879, 19.497], [8.831, 3.118, 21.97], [0.049, 1.316, 19.379], [2.467, 1.369, 21.695], [10.242, 4.865, 21.492], [9.165, 1.391, 17.965], [2.469, 8.371, 21.697], [4.993, 4.872, 21.507], [1.185, 10.124, 19.727], [10.198, 10.123, 23.443], [7.714, 1.366, 21.692], [9.184, 9.999, 19.678], [8.123, 10.055, 17.737], [4.185, 8.353, 15.071], [0.086, 6.167, 12.51], [1.474, 1.306, 17.862], [3.05, 5.142, 14.74], [6.659, 1.261, 17.479], [5.071, 0.757, 16.096], [10.336, 6.052, 14.671], [3.376, 10.208, 16.224], [2.256, 2.886, 11.582], [9.567, 1.6, 12.262], [2.361, 6.938, 15.947], [10.02, 4.604, 15.95], [0.171, 8.368, 15.633], [6.672, 4.575, 14.427], [8.89, 9.892, 15.97], [5.972, 9.964, 15.025], [7.761, 6.349, 16.037], [7.998, 10.371, 13.905]]}, "structure_after_r2SCAN": {"cell_angstrom": [10.5, 10.5, 29.0], "elements": "O O O O O Si Si O O O O O O O Si O O Si O O O Si Si Si Si O O Si O O O Si O Si O O O O O O O Si O O O Si O Si O O Si Si O O Si O Si O O Si Si O O O Si O Si O O Si O Si Hf Hf Hf Hf Hf O O O O Hf O O Hf O Hf Hf Hf O O O O Hf O Hf O O O O O O O O O O O O O O O Hf Hf O Hf O Hf O O O Hf O Hf O O O O Hf O Hf O Hf Hf Hf O O O O O O O O O Hf Ca Ca O Ca O Zr O O Ca O O Zr Ca O O O O Ca", "tags": "111011110011111000011110100010110000011011011000010000010010110001100001212121212122212122111222111222212211211212212212111122111111212212212211111111111111111111", "positions_angstrom": [[1.481, 0.848, 12.317], [2.131, 7.484, 10.494], [2.462, 4.898, 10.18], [6.349, 4.383, 5.968], [6.854, 8.975, 9.436], [2.944, 6.236, 11.178], [9.498, 3.163, 11.641], [4.513, 6.632, 11.138], [3.03, 7.819, 6.32], [0.044, 4.913, 8.698], [-0.014, 0.175, 10.285], [5.034, 6.404, 15.279], [7.72, 10.116, 11.647], [6.353, 4.911, 11.567], [2.852, 10.397, 12.309], [4.617, 9.996, 6.488], [5.6, 1.878, 5.974], [1.66, 4.864, 8.754], [2.139, 3.711, 7.722], [2.293, 6.009, 12.592], [7.18, 7.458, 11.528], [6.85, 4.021, 12.821], [2.476, 8.839, 9.662], [7.954, 4.515, 6.232], [6.106, 6.359, 10.944], [3.749, 8.804, 8.669], [10.024, 2.492, 7.654], [2.183, 3.877, 6.101], [3.969, 1.056, 12.653], [4.959, 3.397, 8.047], [10.138, 9.553, 12.908], [6.402, 5.632, 15.534], [3.728, 3.622, 5.671], [8.817, 10.15, 6.368], [9.662, 0.844, 5.636], [1.021, 2.878, 5.506], [1.15, 9.013, 8.667], [6.153, 2.551, 12.729], [6.396, 6.347, 9.352], [2.187, 6.271, 8.159], [0.304, 4.058, 11.767], [4.573, 2.463, 13.206], [5.723, 0.973, 8.447], [9.301, 8.463, 10.084], [2.86, 9.998, 10.699], [6.803, 7.678, 8.519], [1.872, 5.429, 5.693], [10.202, 9.527, 9.15], [5.679, 7.827, 7.35], [2.879, 9.14, 13.228], [5.149, 3.364, 6.42], [10.038, 2.383, 6.026], [9.385, 9.998, 7.869], [8.171, 4.303, 7.847], [5.798, 0.552, 6.864], [8.431, 3.901, 12.593], [9.48, 3.697, 8.596], [8.848, 3.365, 5.486], [9.061, 3.135, 10.045], [4.233, 8.568, 7.155], [7.8, 8.838, 10.784], [3.873, 2.172, 10.188], [7.244, 10.468, 6.485], [8.555, 5.945, 5.715], [9.135, 7.288, 6.435], [3.735, 3.742, 12.768], [4.847, 2.162, 9.04], [8.223, 7.359, 7.794], [0.26, 7.228, 6.612], [1.817, 6.752, 6.648], [8.934, 8.699, 5.633], [10.466, 0.276, 11.944], [1.077, 1.573, 22.733], [5.163, 5.043, 18.958], [3.671, 3.324, 21.648], [0.156, 8.585, 19.038], [8.92, 6.824, 21.625], [3.885, 3.376, 19.508], [2.555, 5.072, 21.352], [6.46, 6.679, 19.032], [7.8, 5.074, 21.34], [2.617, 3.254, 17.713], [5.042, 3.328, 23.121], [7.484, 10.318, 23.158], [6.336, 1.572, 22.744], [9.431, 8.351, 17.453], [3.672, 6.825, 21.645], [7.958, 3.192, 17.563], [8.918, 10.323, 21.624], [2.228, 3.321, 23.169], [8.681, 3.411, 15.667], [9.306, 5.17, 17.471], [1.508, 8.777, 17.467], [6.337, 5.073, 22.741], [10.286, 3.323, 23.1], [1.081, 5.071, 22.735], [1.187, 3.488, 19.07], [6.456, 3.346, 19.069], [3.659, 5.063, 17.505], [5.081, 1.58, 21.162], [5.082, 8.574, 21.161], [7.485, 6.824, 23.156], [2.227, 6.824, 23.162], [3.982, 10.337, 19.497], [7.801, 8.573, 21.337], [10.328, 1.577, 21.143], [9.14, 3.393, 19.444], [4.126, 8.571, 17.552], [10.329, 8.577, 21.145], [6.438, 4.807, 17.003], [4.084, 1.717, 17.623], [6.338, 8.571, 22.74], [7.974, 6.963, 17.69], [7.485, 3.325, 23.158], [1.08, 8.574, 22.732], [3.972, 6.808, 19.49], [3.67, 10.327, 21.644], [5.041, 10.327, 23.116], [4.545, 2.562, 14.827], [2.226, 10.324, 23.165], [2.728, 10.358, 17.851], [9.194, 6.819, 19.522], [5.454, 1.571, 19.123], [6.506, 10.39, 19.22], [10.287, 6.825, 23.099], [5.041, 6.825, 23.121], [1.194, 6.622, 18.787], [5.46, 8.588, 19.049], [1.431, 4.119, 16.161], [2.792, 7.026, 17.552], [6.861, 8.644, 17.492], [10.439, 5.093, 19.156], [8.918, 3.324, 21.625], [0.118, 1.535, 19.042], [2.553, 1.576, 21.35], [10.329, 5.072, 21.147], [9.217, 1.6, 17.654], [2.556, 8.577, 21.351], [5.079, 5.078, 21.162], [1.243, 10.334, 19.397], [10.285, 10.329, 23.098], [7.8, 1.573, 21.346], [9.252, 10.205, 19.35], [8.179, 10.263, 17.45], [4.21, 8.51, 14.889], [0.119, 6.429, 12.283], [1.529, 1.508, 17.532], [3.146, 5.204, 14.609], [6.709, 1.472, 17.155], [5.079, 0.954, 15.828], [10.296, 6.278, 14.397], [3.387, 10.425, 15.912], [2.212, 2.934, 11.502], [9.576, 1.646, 12.234], [2.374, 7.056, 15.67], [10.089, 4.765, 15.596], [0.234, 8.596, 15.245], [6.562, 4.653, 14.242], [8.943, 10.134, 15.687], [5.97, 10.178, 14.733], [7.741, 6.534, 15.717], [7.975, 10.629, 13.757]]}, "run_times": ["melt and quench of 2 cells with the learned potential PET-MAD, 64 runs (162 atoms): 1,955 to 5,903 s each on 4 vCPUs (AMD EPYC, Intel Xeon).", "r²SCAN relaxation, 127 runs (162 atoms): 81 to 926 s each on 16 vCPUs (AMD EPYC, Intel Xeon).", "HSE06 single point, 4 runs (162 atoms): 489 to 983 s each on 16 vCPUs (AMD EPYC, Intel Xeon)."]}